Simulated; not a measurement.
{"formula": "SrGa2P2", "space_group": "R-3m", "property": "electronic permittivity and Born charges", "method": {"name": "HSE06 perturbation theory, with the ions held, on the structure from r²SCAN", "program": "dft", "known_error": "In our tests of HSE06 on 19 crystals without moments, the electronic permittivity was typically 2% from the measured one, and at worst 35% too low."}, "notes": ["The indices and the reflectance, at normal incidence, hold well below the gap and above the vibrations, and the polarisability is by Clausius and Mossotti's relation. A single permittivity is a mean over directions, and the single index and the reflectance follow from the mean electronic permittivity. The principal indices are listed lowest first, and the birefringence is their spread.", "Tensors have x along a and y in the plane of a and b, and a Born tensor is that of the atom at its site's listed position, with a row for each direction of the field.", "The structure's stability wasn't tested in HSE06."], "caution": "Some of these results are doubtful; see the notes after them.", "structure": {"cell": {"a": 3.919, "c": 25.236}, "sites": [["Sr", "3a", 0, 0, 0], ["Ga", "6c", 0, 0, 0.4518], ["P", "6c", 0, 0, 0.2523]], "relaxed_in": "r²SCAN", "starting_structure": "a calculated one, made by putting other elements into a structure from the Materials Project or the Crystallography Open Database and relaxing it with the learned potential PET-OMat"}, "values": {"electronic_permittivity": 10.1, "refractive_index": 3.18, "principal_refractive_indices": [3.152, 3.152, 3.244], "birefringence": 0.092, "reflectance_below_the_gap": 0.272, "electronic_polarisability_Å3_per_formula_unit": 20.1, "electronic_permittivity_tensor": [[9.94, 0, 0], [0, 9.94, 0], [0, 0, 10.5]], "born_charges_e": [{"site": "Sr", "mean": 2.63, "tensor": [[2.04, 0, 0], [0, 2.04, 0], [0, 0, 3.82]]}, {"site": "Ga", "mean": 1.8, "tensor": [[2.17, 0, 0], [0, 2.17, 0], [0, 0, 1.05]]}, {"site": "P", "mean": -3.11, "tensor": [[-3.19, 0, 0], [0, -3.19, 0], [0, 0, -2.95]]}]}, "ground_state": {"method": "r²SCAN", "program": "dft", "energy_above_hull_meV_per_atom": 12, "magnetic_order": "none"}, "notes_on_the_results": {"notes": ["Those differ slightly, which adds to the error of any difference between the runs, and can by itself fail a check.", "The field's first k-mesh was too coarse, so HSE06's response is from a finer one.", "Where the gap without exact exchange is narrow or closed, as it is here, HSE06's electronic permittivity can be far off.", "The remaining notes are on the crystal's structure and ground state.", "The crystal lies 12 meV per atom above another structure of this formula, one built by analogy with a form of SrGa₂As₂, in space group P2/m.", "In r²SCAN, a gap as narrow as this crystal's is often half the real one, or less."]}, "run_times": {"this_property": ["HSE06 single point (5 atoms, 100 k-points): 7 s on 16 vCPUs (AMD EPYC).", "HSE06 DFPT permittivity and Born charges with their ground state (5 atoms, 100 k-points): 23 min on 16 vCPUs (Intel Xeon).", "r²SCAN DFPT permittivity and Born charges with their ground state (5 atoms, 100 k-points): 1.9 min on 4 vCPUs (Intel Xeon).", "r²SCAN DFPT permittivity and Born charges with their ground state (5 atoms, 432 k-points, further k-points of its own for the field's response): 22 s on 16 vCPUs (AMD EPYC).", "HSE06 DFPT permittivity and Born charges with their ground state (5 atoms, 392 k-points, further k-points of its own for the field's response): 2.5 min on 32 vCPUs (Intel Xeon).", "Together these used 7.7 vCPU-hours."]}}